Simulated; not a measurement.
{"formula": "HfRuGe", "space_group": "P-62m", "property": "shifts of the vibrations at Γ with pressure", "method": {"name": "harmonic modes at Γ, from force constants by perturbation theory in r²SCAN, in cells with 2% less and more volume, with the shape and atoms relaxed", "program": "The DFT code, with our own scripts for the modes and their slopes", "known_error": "In our only test on a metal, Sb, the slope was nearly twice the measured one, while in 14 insulators without moments, half of 62 measured slopes, all under 10 cm⁻¹ per GPa, were met within 0.4."}, "notes": ["A Grüneisen parameter is −d ln ν/d ln V, and a slope is that times the frequency over the bulk modulus, both at zero pressure and 0 K.", "In our tests, two codes' Grüneisen parameters differed by up to 0.15 for lines above 170 cm⁻¹, and mostly by up to 0.4 for those from 90 to 150, and none under 90 was compared. For a line near 90 cm⁻¹ that pressure softens fast, they were −5.9 and −4.4.", "In our tests on 20 non-magnetic metals in r²SCAN, 1.5 times the k-points along each axis changed the highest line's Grüneisen parameter by 3% or less in 18, and by 10 and 14% in the other two.", "The k-points can move a metal's low modes far: in our tests a denser mesh raised one by half in one metal, and made a large imaginary one real in another.", "The values leave out spin–orbit coupling.", "The remaining notes are on the crystal's structure and ground state.", "A real form can lie above another if it is made at high pressure or temperature. DFT can also misrank two forms, as r²SCAN puts rutile above anatase, and hcp Co above bcc."], "caution": "Some of these results are doubtful; see the notes after them.", "structure": {"cell": {"a": 6.712, "c": 3.735}, "sites": [["Hf", "3f", 0.4143, 0, 0], ["Ru", "3g", 0.7539, 0, 0.5], ["Ge", "1a", 0, 0, 0], ["Ge", "2d", "1/3", "2/3", 0.5]], "relaxed_in": "r²SCAN", "starting_structure": "a calculated one from the Materials Project"}, "values": {"highest_mode_slope_cm-1_per_GPa": 2.8, "highest_mode_gruneisen_parameter": 1.99, "least_gruneisen_parameter_of_modes_from_50_cm-1": 1.22, "modes": [{"frequency_cm-1": 52, "symmetry": "A2″", "allowed_in": "infrared", "gruneisen_parameter": 6.5, "slope_cm-1_per_GPa": 1.7, "kinetic_energy_and_motion": "Ru 51%, Hf 26%, Ge 24%"}, {"frequency_cm-1": 86, "symmetry": "E′", "allowed_in": "Raman and infrared", "gruneisen_parameter": 2.9, "slope_cm-1_per_GPa": 1.2, "kinetic_energy_and_motion": "Hf 74%, Ge 22%"}, {"frequency_cm-1": 109, "symmetry": "A1′", "allowed_in": "Raman", "gruneisen_parameter": 2.3, "slope_cm-1_per_GPa": 1.2, "kinetic_energy_and_motion": "Hf 100%"}, {"frequency_cm-1": 116, "symmetry": "E″", "allowed_in": "Raman", "gruneisen_parameter": 2.3, "slope_cm-1_per_GPa": 1.3, "kinetic_energy_and_motion": "Hf 100%"}, {"frequency_cm-1": 136, "symmetry": "A2′", "allowed_in": "neither Raman nor infrared", "gruneisen_parameter": 2.4, "slope_cm-1_per_GPa": 1.6, "kinetic_energy_and_motion": "Hf 87%"}, {"frequency_cm-1": 141, "symmetry": "E″", "allowed_in": "Raman", "gruneisen_parameter": 2.7, "slope_cm-1_per_GPa": 1.9, "kinetic_energy_and_motion": "Ru 100%"}, {"frequency_cm-1": 143, "symmetry": "E′", "allowed_in": "Raman and infrared", "gruneisen_parameter": 2.4, "slope_cm-1_per_GPa": 1.7, "kinetic_energy_and_motion": "Ru 51%, Hf 46%"}, {"frequency_cm-1": 182, "symmetry": "E′", "allowed_in": "Raman and infrared", "gruneisen_parameter": 1.22, "slope_cm-1_per_GPa": 1.1, "kinetic_energy_and_motion": "Ru 50%, Ge 46%"}, {"frequency_cm-1": 183, "symmetry": "A2′", "allowed_in": "neither Raman nor infrared", "gruneisen_parameter": 1.54, "slope_cm-1_per_GPa": 1.4, "kinetic_energy_and_motion": "Ru 87%"}, {"frequency_cm-1": 194, "symmetry": "A1″", "allowed_in": "neither Raman nor infrared", "gruneisen_parameter": 1.56, "slope_cm-1_per_GPa": 1.5, "kinetic_energy_and_motion": "Ge 100%"}, {"frequency_cm-1": 225, "symmetry": "A2″", "allowed_in": "infrared", "gruneisen_parameter": 1.68, "slope_cm-1_per_GPa": 1.9, "kinetic_energy_and_motion": "Ge 76%, Hf 24%"}, {"frequency_cm-1": 237, "symmetry": "E′", "allowed_in": "Raman and infrared", "gruneisen_parameter": 1.67, "slope_cm-1_per_GPa": 2.0, "kinetic_energy_and_motion": "Ge 80%; stretches Ru–Ge"}, {"frequency_cm-1": 240, "symmetry": "A1′", "allowed_in": "Raman", "gruneisen_parameter": 1.94, "slope_cm-1_per_GPa": 2.3, "kinetic_energy_and_motion": "Ru 100%; stretches Ru–Ge"}, {"frequency_cm-1": 256, "symmetry": "E′", "allowed_in": "Raman and infrared", "gruneisen_parameter": 1.81, "slope_cm-1_per_GPa": 2.3, "kinetic_energy_and_motion": "Ge 74%, Ru 19%; stretches Ru–Ge"}, {"frequency_cm-1": 267, "symmetry": "E′", "allowed_in": "Raman and infrared", "gruneisen_parameter": 1.9, "slope_cm-1_per_GPa": 2.5, "kinetic_energy_and_motion": "Ge 55%, Ru 41%; stretches Ru–Ge"}, {"frequency_cm-1": 286, "symmetry": "A2″", "allowed_in": "infrared", "gruneisen_parameter": 1.99, "slope_cm-1_per_GPa": 2.8, "kinetic_energy_and_motion": "Ge 80%, Ru 20%; stretches Ru–Ge"}], "bulk_modulus_GPa": 202, "percent_change_of_axes_for_1_percent_of_volume": {"a": 0.32, "c": 0.37}}, "ground_state": {"method": "r²SCAN", "program": "dft", "energy_above_hull_meV_per_atom": 20, "magnetic_order": "none"}, "notes_on_the_results": {"notes": ["If it's really a metal, free electrons largely hide the infrared lines.", "Its harmonic spectrum, by frozen waves, has a mode of 83i cm⁻¹ at L, so the crystal may distort at 0 K, and all of this is for the undistorted structure.", "The remaining notes are on the crystal's structure and ground state.", "The crystal lies 20 meV per atom above another structure of this formula, one built by analogy with a form of ZrRuGe, in space group Ima2."]}, "run_times": {"this_property": ["r²SCAN relaxation in a fixed cell, 5 runs (9 atoms, 832 k-points): from 14 s (3 steps) to 22 s (4 steps) on 16 vCPUs (AMD EPYC), summing to 91 s.", "r²SCAN DFPT Γ-point phonons with their ground state, 3 runs (9 atoms, 832 k-points): 21 to 23 min each on 16 vCPUs (AMD EPYC), summing to 66 min.", "Together these used 18 vCPU-hours."]}}